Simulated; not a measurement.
{"material": "LaScO₃/Na₀.₅Ag₀.₅NbO₃ on KNbO₃(001)", "family": "junctions of perovskite oxides", "design": {"substrate": "KNbO3", "face": "001", "first": "LaScO3", "second": "Na0.5Ag0.5NbO3"}, "junction": "LaScO₃/Na₀.₅Ag₀.₅NbO₃ on KNbO₃(001)", "structure": "perovskite", "substrate": "KNbO₃", "face": "(001)", "method": {"program": "dft", "version": "0.2.0 for most permittivities and relaxations of superlattices", "settings": "PAW at 520 eV. Each layer is relaxed in r²SCAN as a strained bulk crystal. Its band edges are those of a dielectric-dependent hybrid, which is PBE0 with its share of exact exchange set once to the inverse of the layer's electronic permittivity in r²SCAN. r²SCAN adds the shifts from a finer k-mesh and from spin–orbit coupling. The potentials at the atoms of an r²SCAN superlattice line up the two layers, whose middles are held while the interfaces relax, and the barriers are the mean of its two interfaces'."}, "check_against_measurements": {"summary": "The barrier for holes was compared with five measured junctions (Schafranek et al., 2011; Treske et al., 2015; Baniecki et al., 2017; Kim et al., 2019; Hoffmann et al., 2026), which are too few for a verdict. Two of the five are photoemission values that their authors think 0.3 and 0.4 eV too small, and two more junctions were left out since laboratories disagree. Its mean error was 0.58 eV in a value, more than the measured values' mean size of 0.34 eV, and 0.43 eV in a change between two junctions, which beats predicting no change (0.73 eV) only through one of the five. Two barriers calculated as 1.1 eV were measured as 0.16 and 0.30 eV, and one calculated as −0.54 eV as 0.15 eV. HSE06, which hadn't been chosen beforehand, did better on the same five, with 0.37 eV in a value and 0.16 eV in a change. The barrier for electrons did worse than predicting no change, with a mean error of 1.2 eV on six junctions, whose values were derived from valence offsets and gaps, or from tunnelling fits that their authors call underestimates (Kim et al., 2017 and 2019; Cho et al., 2021). Alloys and the gaps are unchecked.", "properties": {"barrier for holes": {"bar": "missed, with too few cases, an error in a change of 0.43 eV, against a bar of 0.35 and 0.73 for predicting no change, and an error in a value of 0.58 eV, against a bar of 0.17", "least_change_taken_as_resolved": "0.75 eV"}}, "failed": {"barrier for electrons": "an error in a change of 0.83 eV, against a bar of 0.13 and 0.27 for predicting no change"}}, "warnings": "An alloy is one small ordered cell, the interfaces are undoped, and the atoms don't vibrate. Whether a layer could be grown, or would relax its strain, separate or take another structure, is untested. Each bulk layer keeps a centre of inversion, so a ferroelectric is calculated unpolarised. The superlattice's free planes can polarise. In five junctions with a titanate, barring their moves in the plane changed the r²SCAN line-up by up to 0.05 eV. Relaxed in the DFT code's r²SCAN, eleven alloys' lattice constants lay from 0.1% below to 0.8% above the interpolated ones, so an alloy's strains can be out by that much. Two B cations in equal amounts are in rock-salt order, whose gap may be far from a random alloy's. The layers share an AO plane at one interface and a BO₂ plane at the other, and the barriers are the mean of the two. Those planes leave no charge even where the cations' valences differ, so any electron gas is left out.", "definitions": "The barrier for electrons is the second layer's conduction edge less the first's, and that for holes is the first's valence edge less the second's. Of the four methods, the last is the result, and the only one that the check against measurements speaks of. The substrate only sets the lattice in the plane. Strain is positive under tension, against a lattice that in an alloy is interpolated linearly between calculated ones.", "barriers_from_the_first_layer_into_the_second_eV": {"r²SCAN": {"electrons": -2.556, "holes": -0.218}, "HSE06": {"electrons": -2.977, "holes": -0.174}, "dielectric-dependent hybrid": {"electrons": -3.062, "holes": -0.512}, "that hybrid with spin–orbit coupling": {"electrons": -3.069, "holes": -0.532}}, "calculated_alignment": "straddling (type I)", "layers": [{"material": "LaScO₃", "is_an_ordered_model_of_an_alloy": false, "strains_along_the_cell_vectors_in_the_plane_percent": [-1.41, -1.41], "principal_strains_in_the_plane_percent": [-1.41, -1.41], "strain_along_the_growth_percent": 1.09, "mean_bonds_A": {"Sc–O": 2.091}, "mean_B_O_B_angles_degrees": {"in the plane": 148.7, "across the plane": 149.5}, "electronic_permittivity_r2scan": 4.65, "share_of_exact_exchange": 0.215, "orbitals_of_the_edges_r2scan": {"valence": {"O 2p": 0.959, "La 5p": 0.011, "La 5d": 0.019, "La 4f": 0.006}, "conduction": {"O 2p": 0.025, "Sc 3d": 0.631, "La 5d": 0.106, "La 4f": 0.237}}, "gap_eV": {"r²SCAN": 4.476, "HSE06": 5.811, "dielectric-dependent hybrid": 6.198, "that hybrid with spin–orbit coupling": 6.197}, "structure_before_relaxing_A": {"symbols": ["O", "O", "O", "O", "O", "O", "O", "O", "O", "O", "O", "O", "Sc", "Sc", "Sc", "Sc", "La", "La", "La", "La"], "cell": [[5.652, 0.0, 0.0], [0.0, 5.652, 0.0], [0.0, 0.0, 8.176511]], "positions": [[1.2717, 1.5543, -0.20443], [4.0977, 1.2717, 0.20443], [1.5543, 4.3803, -0.20443], [4.3803, 4.0977, 0.20443], [0.282576, 0.0, 2.044128], [2.543424, 2.826, 2.044128], [1.2717, 1.5543, 4.292686], [4.0977, 1.2717, 3.883826], [1.5543, 4.3803, 4.292686], [4.3803, 4.0977, 3.883826], [-0.282576, 0.0, 6.132384], [3.108576, 2.826, 6.132384], [0.0, 0.0, 0.0], [2.826, 2.826, 0.0], [0.0, 0.0, 4.088256], [2.826, 2.826, 4.088256], [2.826, 0.0, 2.044128], [0.0, 2.826, 2.044128], [2.826, 0.0, 6.132384], [0.0, 2.826, 6.132384]]}, "structure_after_relaxing_A": {"symbols": ["O", "O", "O", "O", "O", "O", "O", "O", "O", "O", "O", "O", "Sc", "Sc", "Sc", "Sc", "La", "La", "La", "La"], "cell": [[5.652, 0.0, 0.0], [0.0, 5.652, 0.0], [0.0, 0.0, 8.195259]], "positions": [[1.158103, 1.67205, 7.769536], [3.984103, 1.15395, 0.425723], [1.667897, 4.49805, 7.769536], [4.493897, 3.97995, 0.425723], [0.537649, 0.154077, 2.048815], [2.288351, 2.980077, 2.048815], [1.158103, 1.67205, 4.523353], [3.984103, 1.15395, 3.671907], [1.667897, 4.49805, 4.523353], [4.493897, 3.97995, 3.671907], [5.114351, -0.154077, 6.146444], [3.363649, 2.671923, 6.146444], [-0.0, 0.0, -0.0], [2.826, 2.826, -0.0], [0.0, 0.0, 4.09763], [2.826, 2.826, 4.09763], [2.88535, -0.21777, 2.048815], [-0.05935, 2.60823, 2.048815], [2.76665, 0.21777, 6.146444], [0.05935, 3.04377, 6.146444]]}}, {"material": "Na₀.₅Ag₀.₅NbO₃", "is_an_ordered_model_of_an_alloy": true, "strains_along_the_cell_vectors_in_the_plane_percent": [2.34, 2.34], "principal_strains_in_the_plane_percent": [2.34, 2.34], "strain_along_the_growth_percent": -0.73, "mean_bonds_A": {"Nb–O": 2.003}, "mean_B_O_B_angles_degrees": {"in the plane": 164.3, "across the plane": 158.1}, "electronic_permittivity_r2scan": 6.32, "share_of_exact_exchange": 0.158, "orbitals_of_the_edges_r2scan": {"valence": {"O 2p": 0.675, "Ag 4d": 0.317}, "conduction": {"Nb 4d": 0.998}}, "gap_eV": {"r²SCAN": 1.702, "HSE06": 2.66, "dielectric-dependent hybrid": 2.624, "that hybrid with spin–orbit coupling": 2.596}, "structure_before_relaxing_A": {"symbols": ["O", "O", "O", "O", "O", "O", "O", "O", "O", "O", "O", "O", "Nb", "Nb", "Nb", "Nb", "Na", "Ag", "Na", "Ag"], "cell": [[5.652, 0.0, 0.0], [0.0, 5.652, 0.0], [0.0, 0.0, 7.703541]], "positions": [[1.2717, 1.5543, -0.192581], [4.0977, 1.2717, 0.192581], [1.5543, 4.3803, -0.192581], [4.3803, 4.0977, 0.192581], [0.282611, 0.0, 1.925885], [2.543389, 2.826, 1.925885], [1.2717, 1.5543, 4.044351], [4.0977, 1.2717, 3.659189], [1.5543, 4.3803, 4.044351], [4.3803, 4.0977, 3.659189], [-0.282611, 0.0, 5.777655], [3.108611, 2.826, 5.777655], [0.0, 0.0, 0.0], [2.826, 2.826, 0.0], [0.0, 0.0, 3.85177], [2.826, 2.826, 3.85177], [2.826, 0.0, 1.925885], [0.0, 2.826, 1.925885], [2.826, 0.0, 5.777655], [0.0, 2.826, 5.777655]]}, "structure_after_relaxing_A": {"symbols": ["O", "O", "O", "O", "O", "O", "O", "O", "O", "O", "O", "O", "Nb", "Nb", "Nb", "Nb", "Na", "Ag", "Na", "Ag"], "cell": [[5.652, 0.0, 0.0], [0.0, 5.652, 0.0], [0.0, 0.0, 7.753598]], "positions": [[1.35342, 1.472149, 7.452385], [4.140907, 1.318081, 0.196608], [1.511093, 4.333919, 7.55699], [4.29858, 4.179851, 0.301213], [0.357148, 0.101688, 1.9384], [2.450975, 2.77337, 1.9384], [1.35342, 1.472149, 4.178012], [4.140907, 1.318081, 3.680191], [1.511093, 4.333919, 4.073407], [4.29858, 4.179851, 3.575586], [5.294852, -0.101688, 5.815199], [3.201025, 2.87863, 5.815199], [-0.0, -0.0, -0.0], [2.826, 2.826, -0.0], [-0.0, -0.0, 3.876799], [2.826, 2.826, 3.876799], [2.853352, -0.032943, 1.9384], [-0.021725, 2.801993, 1.9384], [2.798648, 0.032943, 5.815199], [0.021725, 2.850007, 5.815199]]}}], "superlattice": {"thicknesses_A": {"LaScO₃": 22.5, "Na₀.₅Ag₀.₅NbO₃": 25.2}, "atoms_held": [1, 3, 6, 8, 11, 14, 17, 20, 23, 26, 29, 31, 34, 36, 39, 42, 45, 48, 51, 53, 56, 59, 63, 66, 70, 73, 76, 79, 82, 85, 89, 92, 95, 98, 102, 105, 108, 111, 115, 118], "structure_before_relaxing_A": {"symbols": ["O", "O", "O", "O", "O", "O", "O", "O", "O", "O", "O", "O", "O", "O", "O", "O", "O", "O", "O", "O", "O", "O", "O", "O", "O", "O", "O", "O", "O", "O", "O", "O", "O", "Sc", "Sc", "Sc", "Sc", "Sc", "Sc", "Sc", "Sc", "Sc", "Sc", "Sc", "La", "La", "La", "La", "La", "La", "La", "La", "La", "La", "La", "O", "O", "O", "O", "O", "O", "O", "O", "O", "O", "O", "O", "O", "O", "O", "O", "O", "O", "O", "O", "O", "O", "O", "O", "O", "O", "O", "O", "O", "O", "O", "O", "O", "O", "O", "O", "O", "O", "O", "Nb", "Nb", "Nb", "Nb", "Nb", "Nb", "Nb", "Nb", "Nb", "Nb", "Nb", "Nb", "Nb", "Na", "Na", "Na", "Ag", "Ag", "Ag", "Na", "Na", "Na", "Na", "Ag", "Ag", "Ag"], "cell": [[5.652, 0.0, 0.0], [0.0, 5.652, 0.0], [0.0, 0.0, 47.736156]], "positions": [[1.158103, 1.67205, 47.310433], [1.158103, 1.67205, 7.769536], [1.158103, 1.67205, 15.964795], [3.984103, 1.15395, 8.620982], [3.984103, 1.15395, 16.816241], [1.667897, 4.49805, 47.310433], [1.667897, 4.49805, 7.769536], [1.667897, 4.49805, 15.964795], [4.493897, 3.97995, 8.620982], [4.493897, 3.97995, 16.816241], [0.537649, 0.154077, 2.048815], [0.537649, 0.154077, 10.244074], [0.537649, 0.154077, 18.439333], [2.288351, 2.980077, 2.048815], [2.288351, 2.980077, 10.244074], [2.288351, 2.980077, 18.439333], [1.158103, 1.67205, 4.523353], [1.158103, 1.67205, 12.718612], [1.158103, 1.67205, 20.913871], [3.984103, 1.15395, 3.671907], [3.984103, 1.15395, 11.867166], [3.984103, 1.15395, 20.062425], [1.667897, 4.49805, 4.523353], [1.667897, 4.49805, 12.718612], [1.667897, 4.49805, 20.913871], [4.493897, 3.97995, 3.671907], [4.493897, 3.97995, 11.867166], [4.493897, 3.97995, 20.062425], [5.114351, 5.497923, 6.146444], [5.114351, 5.497923, 14.341703], [3.363649, 2.671923, 6.146444], [3.363649, 2.671923, 14.341703], [3.363649, 2.671923, 22.536962], [-0.0, -0.0, -0.0], [-0.0, -0.0, 8.195259], [-0.0, -0.0, 16.390518], [2.826, 2.826, 8.195259], [2.826, 2.826, 16.390518], [-0.0, -0.0, 4.09763], [-0.0, -0.0, 12.292889], [-0.0, -0.0, 20.488148], [2.826, 2.826, 4.09763], [2.826, 2.826, 12.292889], [2.826, 2.826, 20.488148], [2.88535, 5.43423, 2.048815], [2.88535, 5.43423, 10.244074], [2.88535, 5.43423, 18.439333], [5.59265, 2.60823, 2.048815], [5.59265, 2.60823, 10.244074], [5.59265, 2.60823, 18.439333], [2.76665, 0.21777, 6.146444], [2.76665, 0.21777, 14.341703], [0.05935, 3.04377, 6.146444], [0.05935, 3.04377, 14.341703], [0.05935, 3.04377, 22.536962], [1.35342, 1.472149, 24.174149], [1.35342, 1.472149, 31.927747], [1.35342, 1.472149, 39.681345], [4.140907, 1.318081, 24.67197], [4.140907, 1.318081, 32.425568], [4.140907, 1.318081, 40.179166], [4.140907, 1.318081, 0.196608], [1.511093, 4.333919, 24.278754], [1.511093, 4.333919, 32.032352], [1.511093, 4.333919, 39.78595], [4.29858, 4.179851, 24.776575], [4.29858, 4.179851, 32.530173], [4.29858, 4.179851, 40.283771], [4.29858, 4.179851, 0.301213], [0.357148, 0.101688, 26.413762], [0.357148, 0.101688, 34.16736], [0.357148, 0.101688, 41.920958], [2.450975, 2.77337, 26.413762], [2.450975, 2.77337, 34.16736], [2.450975, 2.77337, 41.920958], [1.35342, 1.472149, 28.653374], [1.35342, 1.472149, 36.406972], [1.35342, 1.472149, 44.16057], [4.140907, 1.318081, 28.155553], [4.140907, 1.318081, 35.909151], [4.140907, 1.318081, 43.662749], [1.511093, 4.333919, 28.548769], [1.511093, 4.333919, 36.302367], [1.511093, 4.333919, 44.055965], [4.29858, 4.179851, 28.050948], [4.29858, 4.179851, 35.804546], [4.29858, 4.179851, 43.558144], [5.294852, 5.550312, 22.536963], [5.294852, 5.550312, 30.290561], [5.294852, 5.550312, 38.044159], [5.294852, 5.550312, 45.797757], [3.201025, 2.87863, 30.290561], [3.201025, 2.87863, 38.044159], [3.201025, 2.87863, 45.797757], [-0.0, -0.0, 24.475362], [-0.0, -0.0, 32.22896], [-0.0, -0.0, 39.982558], [2.826, 2.826, 24.475362], [2.826, 2.826, 32.22896], [2.826, 2.826, 39.982558], [2.826, 2.826, -0.0], [-0.0, -0.0, 28.352161], [-0.0, -0.0, 36.105759], [-0.0, -0.0, 43.859357], [2.826, 2.826, 28.352161], [2.826, 2.826, 36.105759], [2.826, 2.826, 43.859357], [2.853352, 5.619057, 26.413762], [2.853352, 5.619057, 34.16736], [2.853352, 5.619057, 41.920958], [5.630275, 2.801993, 26.413762], [5.630275, 2.801993, 34.16736], [5.630275, 2.801993, 41.920958], [2.798648, 0.032943, 22.536963], [2.798648, 0.032943, 30.290561], [2.798648, 0.032943, 38.044159], [2.798648, 0.032943, 45.797757], [0.021725, 2.850007, 30.290561], [0.021725, 2.850007, 38.044159], [0.021725, 2.850007, 45.797757]]}, "structure_after_relaxing_A": {"symbols": ["O", "O", "O", "O", "O", "O", "O", "O", "O", "O", "O", "O", "O", "O", "O", "O", "O", "O", "O", "O", "O", "O", "O", "O", "O", "O", "O", "O", "O", "O", "O", "O", "O", "Sc", "Sc", "Sc", "Sc", "Sc", "Sc", "Sc", "Sc", "Sc", "Sc", "Sc", "La", "La", "La", "La", "La", "La", "La", "La", "La", "La", "La", "O", "O", "O", "O", "O", "O", "O", "O", "O", "O", "O", "O", "O", "O", "O", "O", "O", "O", "O", "O", "O", "O", "O", "O", "O", "O", "O", "O", "O", "O", "O", "O", "O", "O", "O", "O", "O", "O", "O", "Nb", "Nb", "Nb", "Nb", "Nb", "Nb", "Nb", "Nb", "Nb", "Nb", "Nb", "Nb", "Nb", "Na", "Na", "Na", "Ag", "Ag", "Ag", "Na", "Na", "Na", "Na", "Ag", "Ag", "Ag"], "cell": [[5.652, 0.0, 0.0], [0.0, 5.652, 0.0], [0.0, 0.0, 47.736156]], "positions": [[1.240217, 1.738296, 47.558607], [1.158103, 1.67205, 7.769536], [1.155127, 1.668645, 15.9695], [3.984103, 1.15395, 8.620982], [3.980141, 1.148396, 16.824055], [1.783808, 4.520087, 47.583607], [1.667897, 4.49805, 7.769536], [1.659671, 4.489462, 15.949972], [4.493897, 3.97995, 8.620982], [4.486293, 3.982078, 16.830382], [0.488368, 0.148035, 2.046647], [0.537649, 0.154077, 10.244074], [0.534657, 0.119283, 18.446649], [2.347458, 2.945469, 2.023464], [2.288351, 2.980077, 10.244074], [2.3047, 2.977904, 18.446881], [1.150877, 1.694912, 4.496986], [1.158103, 1.67205, 12.718612], [1.072202, 1.72284, 20.801884], [3.984131, 1.167135, 3.687948], [3.984103, 1.15395, 11.867166], [4.016216, 1.181, 20.017092], [1.684498, 4.521123, 4.48567], [1.667897, 4.49805, 12.718612], [1.599035, 4.427029, 20.918623], [4.503048, 3.98201, 3.696061], [4.493897, 3.97995, 11.867166], [4.491111, 3.958507, 20.181037], [5.119665, 5.501826, 6.145137], [5.114351, 5.497923, 14.341703], [3.358307, 2.676707, 6.143943], [3.363649, 2.671923, 14.341703], [3.252902, 2.604704, 22.618071], [0.014826, -0.023447, -0.031072], [0.0, 0.0, 8.195259], [-0.002323, -0.004557, 16.397238], [2.826, 2.826, 8.195259], [2.824291, 2.825184, 16.398581], [-0.008421, 0.008874, 4.095513], [0.0, 0.0, 12.292889], [0.028445, 0.000819, 20.482008], [2.839187, 2.838934, 4.103537], [2.826, 2.826, 12.292889], [2.787629, 2.79265, 20.48201], [2.857577, 5.478568, 2.04711], [2.88535, 5.43423, 10.244074], [2.891236, 5.435117, 18.473236], [5.602886, 2.62575, 2.062274], [5.59265, 2.60823, 10.244074], [5.583659, 2.604009, 18.464997], [2.768336, 0.220507, 6.1462], [2.76665, 0.21777, 14.341703], [0.05806, 3.046317, 6.146451], [0.05935, 3.04377, 14.341703], [0.051794, 3.064852, 22.367417], [1.198916, 1.539919, 24.186694], [1.35342, 1.472149, 31.927747], [1.321415, 1.475665, 39.671145], [4.068549, 1.174592, 24.815493], [4.140907, 1.318081, 32.425568], [4.117502, 1.295615, 40.186364], [4.041445, 1.338503, 0.456106], [1.581732, 4.306495, 24.137674], [1.511093, 4.333919, 32.032352], [1.526292, 4.333726, 39.761682], [4.430411, 3.969859, 24.701767], [4.29858, 4.179851, 32.530173], [4.27892, 4.160564, 40.296148], [4.36987, 4.073571, 0.527035], [0.384611, -0.142515, 26.432205], [0.357148, 0.101688, 34.16736], [0.36117, 0.030927, 41.90804], [2.45546, 2.743458, 26.425564], [2.450975, 2.77337, 34.16736], [2.426875, 2.710707, 41.914555], [1.583805, 1.216605, 28.596994], [1.35342, 1.472149, 36.406972], [1.252894, 1.533837, 44.184145], [4.406947, 1.549215, 28.093719], [4.140907, 1.318081, 35.909151], [4.0622, 1.228031, 43.635665], [1.278377, 4.082709, 28.651596], [1.511093, 4.333919, 36.302367], [1.632496, 4.396204, 44.058766], [4.017462, 4.425438, 28.098931], [4.29858, 4.179851, 35.804546], [4.349469, 4.073489, 43.498197], [5.210877, 5.532348, 22.631453], [5.288854, 5.599251, 30.282927], [5.294852, 5.550312, 38.044159], [5.246044, 5.419728, 45.714766], [3.20453, 2.822924, 30.287401], [3.201025, 2.87863, 38.044159], [3.243088, 2.76355, 45.796612], [-0.067092, 0.15418, 24.499397], [0.0, 0.0, 32.22896], [-0.019807, 0.196371, 39.999485], [2.854181, 2.953201, 24.469813], [2.826, 2.826, 32.22896], [2.835176, 3.011978, 39.97517], [2.797461, 2.855492, -0.073123], [0.037265, 0.195228, 28.355277], [0.0, 0.0, 36.105759], [-0.045501, 0.198932, 43.893436], [2.808551, 3.03932, 28.354204], [2.826, 2.826, 36.105759], [2.84618, 3.012213, 43.797745], [2.788411, 5.925684, 26.575807], [2.853352, 5.619057, 34.16736], [2.780905, 5.831878, 41.894639], [5.673514, 2.917344, 26.497124], [5.630275, 2.801993, 34.16736], [5.689958, 2.911734, 41.890085], [2.769389, 0.186748, 22.391465], [2.843406, 0.122135, 30.367386], [2.798648, 0.032943, 38.044159], [2.809169, 0.185474, 45.699611], [-0.00451, 2.867914, 30.343509], [0.021725, 2.850007, 38.044159], [0.044193, 2.969751, 45.81029]]}}, "run_times": ["r²SCAN relaxation of a strained layer in the DFT code, 4 runs (20 atoms): 39 to 79 s each on 16 vCPUs (AMD EPYC, Intel Xeon).", "r²SCAN bands and permittivity of a strained layer in the DFT code, 2 runs (20 atoms): 100 to 130 s each on 16 vCPUs (Intel Xeon).", "r²SCAN, HSE06, dielectric-dependent hybrid and spin–orbit levels of a strained layer in the DFT code, 2 runs (20 atoms): 157 to 177 s each on 16 vCPUs (AMD EPYC, Intel Xeon).", "r²SCAN relaxation of the superlattice (120 atoms): 358 s on 16 vCPUs (Intel Xeon)."]}